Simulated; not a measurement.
{"formula": "RbBaVSe4", "space_group": "P2_1/m", "property": "orbital make-up of the electronic states", "method": {"name": "r²SCAN+rVV10, with Löwdin's projections of the states", "program": "our DFT code", "known_error": "In our tests on 61 crystals, our DFT code and VASP agreed within 0.05 eV on a centre and 1 point on a share nine times in ten, but another choice of orbitals often changes a share by 10 to 60% of itself, and typically moves a centre by 0.1 eV, or by 0.3 for an early metal's d and 0.7 for a metal's p."}, "notes": ["Our DFT code projects the states on free atoms' orbitals, made orthogonal by Löwdin's method, and our own script averages over energy, so counts and shares are approximate.", "A shell's centre is the mean energy of the middle 80% of its filled states, over all its element's atoms, and its marks are the means around their 10% and 90% points. Its count includes its share of the bonds, so a formally empty shell has one too.", "Energies are from the valence-band top, and states are counted down to −17 eV. A shell may have gaps between its marks, so its centre is a mean and needn't be a level. Weight in a distant band can pull a mark far out, and the centre too.", "The shares of the highest filled and the lowest empty state are means over any states that are degenerate with them. Those within 0.3 eV can differ, since a flatter band nearby can outweigh that state.", "The rest of the states lies in shells that aren't named, such as most elements' outer s, or in no orbital, as between the atoms. Most metals' empty p shells aren't projected on, so their neighbours' counts and shares take in part of that weight.", "The empty d shell of Ba is projected on for the shares, and not for the counts.", "The d shell of Ba is wide enough to take in part of the neighbours' states, so its weight in the filled states can be too high.", "These states are calculated without spin–orbit coupling, which would split Ba 5p, Rb 4p and Se 4p.", "The remaining notes are on the crystal's structure and ground state.", "The gap in r²SCAN+rVV10 is typically 20 to 30% too narrow, by our tests."], "structure": {"cell": {"a": 6.827, "b": 7.008, "c": 9.674, "beta": 109.51}, "sites": [["Rb", "2e", 0.172, 0.25, 0.4086], ["Ba", "2e", 0.2828, 0.25, 0.9693], ["V", "2e", 0.6741, 0.25, 0.786], ["Se", "2e", 0.8409, 0.25, 0.0361], ["Se", "2e", 0.8981, 0.25, 0.6593], ["Se", "4f", 0.4626, 0.5067, 0.7281]], "relaxed_in": "r²SCAN+rVV10", "starting_structure": "a calculated one from the Alexandria database"}, "values": {"filled_shells": {"Rb 4p": {"electrons_per_atom": 6.0, "centre_eV": -10.42, "lower_mark_eV": -10.5, "upper_mark_eV": -10.4}, "Ba 5p": {"electrons_per_atom": 6.0, "centre_eV": -12.5, "lower_mark_eV": -13.1, "upper_mark_eV": -11.6}, "V 3d": {"electrons_per_atom": 3.8, "centre_eV": -2.26, "lower_mark_eV": null, "upper_mark_eV": -1.6}, "Se 4p": {"electrons_per_atom": 4.8, "centre_eV": -1.9, "lower_mark_eV": -3.1, "upper_mark_eV": -0.6}}, "shares_within_0.3_eV_of_the_valence_band_top_percent": {"Se 4p": 93, "Ba 5d": 3, "V 3d": 2, "the rest": 2}, "shares_within_0.3_eV_of_the_conduction_band_bottom_percent": {"V 3d": 69, "Se 4p": 22, "Ba 5d": 4, "the rest": 5}, "shares_of_the_highest_filled_state_percent": {"Se 4p": 95, "V 3d": 2, "Ba 5d": 2, "the rest": 1}, "shares_of_the_lowest_empty_state_percent": {"V 3d": 74, "Se 4p": 18, "Ba 5d": 4, "the rest": 5}}, "ground_state": {"method": "r²SCAN+rVV10", "program": "our DFT code", "energy_above_hull_meV_per_atom": 0, "magnetic_order": "none"}, "notes_on_the_results": {"notes": ["Part of V 3d lies far down, among the s bands, which pull its lower mark down to −4.6 eV, so that isn't given as a value.", "The highest energy at which Rb 4p holds most of the states is −10.28 eV, and the next band begins 6.65 eV above that. The highest energy at which Ba 5p holds most of the states is −12.38 eV, with no empty range between that and the next filled states."]}, "run_times": {"this_property": ["Our DFT code, r²SCAN+rVV10 single point with density of states, 2 runs (14 atoms, 48 k-points, 432-point k-mesh for the density of states): 60 to 68 s each on 16 vCPUs (Intel Xeon).", "Of these, the runs added for the analysis of the shells (methods run: r²SCAN+rVV10) used 18 vCPU-minutes.", "Of these, the runs added for the analysis of the band edges (methods run: r²SCAN+rVV10) used 16 vCPU-minutes.", "A calculation may also rest on runs that weren't added for it."]}}